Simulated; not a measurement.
{"material": "amorphous Zr₀.₉Al₀.₁O₁.₉₅ on Si", "family": "amorphous insulators on silicon, germanium and other cubic channels", "design": {"channel": "Si", "host": "Zr", "guest": "Al", "share": 0.1, "nitrogen": 0}, "what": "one periodic stack of amorphous Zr₀.₉Al₀.₁O₁.₉₅ and Si(001), with two interfaces", "formula": "Al4Zr34O90Si88", "method": "A stack is periodic, with two abrupt interfaces on Si(001), and has no native oxide, interlayer, hydrogen or fixed charge. The insulator has just enough extra anions to take the electrons of the faces' cut bonds. The insulator was melted and quenched between the faces by the learned potential PET-MAD, with every mass set to 25 u, under restraints that keep the channel whole, its back bonds free of anions, the anions apart and the film unpolarised. Then r²SCAN relaxed it for up to about eight steps at one k-point, with the channel's inner planes held, and lined up the two sides by the potentials at their atoms. The insulator's edges are medians over 6 cells of the glass alone, which PET-MAD quenched and r²SCAN relaxed. They are from PBE0 with 1/ε∞ of exact exchange, in one snapshot of PET-MAD's zero-point and 300 K vibrations. The channel's edges are HSE06's at r²SCAN's lattice, with the valence edge raised as spin–orbit coupling raises r²SCAN's. The code is our DFT code, but for the channel's lattice and spin–orbit shift and the glass's ε∞, which are VASP's.", "check_against_measurements": {"summary": "This method failed its check, against internal photoemission from one group on 12 channels and photoemission from seven groups on silicon. Between channels, a change in the insulator's conduction edge over the channel's valence edge was 0.68 eV off (root mean square), where 0.5 was allowed and predicting no change gives 0.70. A change of insulator was 0.69 eV off for electrons, against 0.64, and 0.87 for holes, against 0.92. Without silica, both were about twice as far off as predicting no change. Against internal photoemission, the conduction edges of insulators other than silica lay 0.5 eV too low on silicon, on average, and 0.5 eV too high on germanium. Barriers for holes were 0.7 eV too high on average, and Al₂O₃'s and HfO₂'s on silicon 0.9 to 2.3 eV too high. Nine of the alloy channels weren't compared, SiGe among them. The channel's gap, which the barrier for electrons subtracts, is unchecked, as are the density, the permittivity and the bonds.", "properties": {}}, "caveats": ["The potential feels no long-range field, and it sets where the ions near the interface end up, and so the interface's dipole. Melting eight pairs again in r²SCAN moved their mean barriers by up to 0.7 eV, and the standard errors leave that out.", "A stack has a gap if r²SCAN gives it over 0.3 eV at its one k-point. The others are averaged in, and the mean is unsound if they are the majority.", "By our own rule, a cell is partly crystallised if its cations' strongest Bragg peak is over half a perfect crystal's. Glassy ones have 0.15 to 0.4 of it, and some lie between.", "The hybrid's gaps of these glasses can miss those of real films by about 2 eV either way. Silica's is 9.9 eV against a measured 8.9 (Afanas'ev and Stesmans, 2000)."], "why_null": "On silicon, melts by this potential put the conduction edges of Al₂O₃, AlN and ZrO₂ 0.9 to 1.7 eV below those from internal photoemission, so such melts' barriers are left null where the cations are mostly Al or mostly Zr.", "against_photoemission": "This very pair wasn't compared. In the check's ZrO₂ on Si, the insulator's conduction edge over the channel's valence edge is 0.57 eV below the median of 3 series of measurements (whose values span 1.0 eV), and the barrier for holes is 0.30 eV above the median of 3 series of measurements (whose values span 0.6 eV). This design may miss by another amount.", "this_stack": {"electron_barrier_ev": null, "hole_barrier_ev": null, "r2scan_gap_at_one_k_point_ev": 1.188}, "mean_of_all_stacks": {"electron_barrier_ev": null, "hole_barrier_ev": null, "percent_with_a_gap": 100.0}, "partly_crystallised": false, "strongest_bragg_peak_of_the_cations": 0.218, "mean_atom_of_the_channel_faces": {"bonds_to_insulator_anions": 2.0, "bonds_to_insulator_cations": 0.0, "bonds_along_the_face": 0.0, "share_with_under_four_bonds": 0.0}, "largest_force_left_ev_angstrom": 0.078, "quench_ps": 13.8, "structure_from_learned_potential": {"lattice_angstrom": [[10.88, 0.0, 0.0], [0.0, 10.88, 0.0], [0.0, 0.0, 30.628]], "sites_fractional": [["Si", 0.9998, 0.9662, 0.448], ["Si", 0.2763, 0.2724, 0.4433], ["Si", 0.9907, 0.4811, 0.4409], ["Si", 0.2784, 0.7701, 0.4484], ["Si", 0.481, 0.9795, 0.442], ["Si", 0.7832, 0.2793, 0.4456], ["Si", 0.4825, 0.4829, 0.4476], ["Si", 0.7747, 0.7697, 0.4457], ["Si", 0.131, 0.3727, 0.398], ["Si", 0.3776, 0.1257, 0.3993], ["Si", 0.136, 0.8694, 0.4005], ["Si", 0.3785, 0.6246, 0.4025], ["Si", 0.63, 0.378, 0.4027], ["Si", 0.8867, 0.1229, 0.4052], ["Si", 0.6271, 0.8713, 0.4004], ["Si", 0.8752, 0.6233, 0.4005], ["Si", 0.0023, 0.2464, 0.356], ["Si", 0.2508, 0.0021, 0.3554], ["Si", 0.0022, 0.7492, 0.3563], ["Si", 0.2517, 0.5045, 0.3557], ["Si", 0.5052, 0.252, 0.3564], ["Si", 0.7532, 0.0035, 0.3577], ["Si", 0.5016, 0.7481, 0.356], ["Si", 0.7488, 0.5019, 0.3558], ["Si", 0.125, 0.125, 0.3108], ["Si", 0.375, 0.375, 0.3108], ["Si", 0.125, 0.625, 0.3108], ["Si", 0.375, 0.875, 0.3108], ["Si", 0.625, 0.125, 0.3108], ["Si", 0.875, 0.375, 0.3108], ["Si", 0.625, 0.625, 0.3108], ["Si", 0.875, 0.875, 0.3108], ["Si", 0.0, 0.0, 0.2664], ["Si", 0.25, 0.25, 0.2664], ["Si", 0.0, 0.5, 0.2664], ["Si", 0.25, 0.75, 0.2664], ["Si", 0.5, 0.0, 0.2664], ["Si", 0.75, 0.25, 0.2664], ["Si", 0.5, 0.5, 0.2664], ["Si", 0.75, 0.75, 0.2664], ["Si", 0.125, 0.375, 0.222], ["Si", 0.375, 0.125, 0.222], ["Si", 0.125, 0.875, 0.222], ["Si", 0.375, 0.625, 0.222], ["Si", 0.625, 0.375, 0.222], ["Si", 0.875, 0.125, 0.222], ["Si", 0.625, 0.875, 0.222], ["Si", 0.875, 0.625, 0.222], ["Si", 0.0, 0.25, 0.1776], ["Si", 0.25, 0.0, 0.1776], ["Si", 0.0, 0.75, 0.1776], ["Si", 0.25, 0.5, 0.1776], ["Si", 0.5, 0.25, 0.1776], ["Si", 0.75, 0.0, 0.1776], ["Si", 0.5, 0.75, 0.1776], ["Si", 0.75, 0.5, 0.1776], ["Si", 0.125, 0.125, 0.1332], ["Si", 0.375, 0.375, 0.1332], ["Si", 0.125, 0.625, 0.1332], ["Si", 0.375, 0.875, 0.1332], ["Si", 0.625, 0.125, 0.1332], ["Si", 0.875, 0.375, 0.1332], ["Si", 0.625, 0.625, 0.1332], ["Si", 0.875, 0.875, 0.1332], ["Si", 0.9967, 0.0022, 0.0863], ["Si", 0.2517, 0.2523, 0.0885], ["Si", 0.9941, 0.5038, 0.0878], ["Si", 0.2482, 0.7536, 0.0873], ["Si", 0.4971, 0.0018, 0.0889], ["Si", 0.7565, 0.2484, 0.0878], ["Si", 0.4964, 0.5002, 0.089], ["Si", 0.756, 0.7481, 0.0876], ["Si", 0.1235, 0.3803, 0.0464], ["Si", 0.3772, 0.1295, 0.0427], ["Si", 0.1215, 0.8778, 0.0409], ["Si", 0.3738, 0.6262, 0.0436], ["Si", 0.6275, 0.376, 0.047], ["Si", 0.8807, 0.1316, 0.0381], ["Si", 0.6282, 0.878, 0.0473], ["Si", 0.8771, 0.6259, 0.0378], ["Si", 0.0342, 0.2472, 0.9945], ["Si", 0.229, 0.0274, 0.9994], ["Si", 0.0263, 0.732, 0.9918], ["Si", 0.2281, 0.5174, 0.0008], ["Si", 0.5328, 0.2322, 0.001], ["Si", 0.729, 0.0158, 1.0], ["Si", 0.5231, 0.7361, 0.0037], ["Si", 0.7185, 0.518, 0.999], ["O", 0.2246, 0.8651, 0.7205], ["O", 0.9292, 0.7875, 0.8469], ["O", 0.2939, 0.7511, 0.9002], ["O", 0.9436, 0.517, 0.7257], ["O", 0.0408, 0.5814, 0.8994], ["O", 0.956, 0.9709, 0.7793], ["Zr", 0.661, 0.072, 0.8502], ["O", 0.8453, 0.8448, 0.7093], ["O", 0.68, 0.7453, 0.8933], ["Zr", 0.8294, 0.8404, 0.9065], ["Zr", 0.8442, 0.3417, 0.8138], ["O", 0.6919, 0.0108, 0.743], ["Zr", 0.3313, 0.4935, 0.8352], ["O", 0.7277, 0.7457, 0.496], ["O", 0.6365, 0.1991, 0.8928], ["O", 0.8743, 0.097, 0.6119], ["Zr", 0.6926, 0.1787, 0.6221], ["O", 0.3854, 0.8542, 0.8064], ["O", 0.4947, 0.8563, 0.7229], ["O", 0.2153, 0.3973, 0.8747], ["Zr", 0.0382, 0.1806, 0.6368], ["O", 0.1455, 0.9326, 0.8611], ["O", 0.7209, 0.2163, 0.6892], ["Zr", 0.3393, 0.4397, 0.7324], ["O", 0.2182, 0.2156, 0.4873], ["O", 0.6005, 0.8333, 0.5621], ["O", 0.2173, 0.2221, 0.6239], ["O", 0.5006, 0.3007, 0.9549], ["O", 0.9478, 0.2812, 0.7537], ["Zr", 0.837, 0.6534, 0.697], ["O", 0.1338, 0.6275, 0.9839], ["O", 0.3277, 0.0585, 0.5527], ["O", 0.5238, 0.5523, 0.4923], ["O", 0.8892, 0.8423, 0.5736], ["O", 0.1972, 0.093, 0.7947], ["Zr", 0.8363, 0.8193, 0.7904], ["O", 0.0706, 0.8266, 0.6581], ["O", 0.7513, 0.4938, 0.6705], ["O", 0.1925, 0.6353, 0.8269], ["O", 0.9141, 0.6523, 0.6367], ["O", 0.4234, 0.4188, 0.6742], ["Zr", 0.3463, 0.3136, 0.9164], ["O", 0.8913, 0.8631, 0.452], ["Zr", 0.073, 0.5729, 0.7744], ["Zr", 0.2262, 0.2317, 0.5526], ["O", 0.1063, 0.9541, 0.5873], ["O", 0.4642, 0.9371, 0.8831], ["O", 0.9748, 0.4756, 0.8193], ["Zr", 0.9538, 0.0257, 0.5556], ["O", 0.8877, 0.3822, 0.4583], ["Zr", 0.5821, 0.6444, 0.5459], ["O", 0.6584, 0.7091, 0.6749], ["Zr", 0.1381, 0.5575, 0.5398], ["O", 0.7406, 0.591, 0.5663], ["Zr", 0.6084, 0.5291, 0.7826], ["Zr", 0.8435, 0.4854, 0.6035], ["O", 0.7422, 0.333, 0.5969], ["Zr", 0.5379, 0.7866, 0.8527], ["O", 0.0537, 0.0772, 0.6923], ["Zr", 0.0382, 0.9081, 0.7183], ["O", 0.771, 0.9435, 0.9559], ["O", 0.2451, 0.4136, 0.5505], ["Zr", 0.6252, 0.1737, 0.7506], ["O", 0.6198, 0.9868, 0.6415], ["Al", 0.0001, 0.7689, 0.6084], ["O", 0.4655, 0.1878, 0.7222], ["Zr", 0.1253, 0.7375, 0.8785], ["O", 0.9965, 0.4896, 0.5694], ["Zr", 0.6564, 0.3768, 0.8993], ["Zr", 0.842, 0.3571, 0.7043], ["Zr", 0.3652, 0.7617, 0.7487], ["O", 0.9867, 0.7861, 0.9423], ["Zr", 0.0257, 0.4086, 0.8904], ["O", 0.3804, 0.3751, 0.458], ["O", 0.4953, 0.5873, 0.5978], ["O", 0.549, 0.0387, 0.483], ["O", 0.7928, 0.9953, 0.5205], ["O", 0.6226, 0.6304, 0.99], ["O", 0.0598, 0.978, 0.4985], ["O", 0.4793, 0.8007, 0.9596], ["O", 0.4847, 0.593, 0.7336], ["O", 0.6723, 0.8793, 0.8218], ["O", 0.1358, 0.1388, 0.984], ["O", 0.3744, 0.8841, 0.4628], ["Al", 0.3721, 0.8704, 0.9277], ["O", 0.7468, 0.1763, 0.808], ["O", 0.0503, 0.189, 0.5641], ["O", 0.6277, 0.1217, 0.9874], ["O", 0.2331, 0.2845, 0.7151], ["O", 0.0655, 0.5425, 0.4808], ["O", 0.1316, 0.7203, 0.5775], ["O", 0.0174, 0.3178, 0.9481], ["O", 0.6825, 0.4517, 0.837], ["O", 0.3532, 0.008, 0.6499], ["O", 0.4578, 0.4222, 0.8808], ["O", 0.0154, 0.2244, 0.8331], ["Zr", 0.3665, 0.1998, 0.6671], ["O", 0.2817, 0.9724, 0.9547], ["Zr", 0.2616, 0.8455, 0.6494], ["O", 0.2404, 0.5983, 0.7402], ["Zr", 0.0129, 0.0371, 0.8378], ["O", 0.4424, 0.4127, 0.7872], ["O", 0.3652, 0.707, 0.6682], ["O", 0.4963, 0.1925, 0.6236], ["O", 0.5101, 0.0999, 0.8103], ["O", 0.7101, 0.3754, 0.7576], ["Zr", 0.1253, 0.2456, 0.7688], ["Al", 0.7529, 0.8469, 0.5412], ["Al", 0.6685, 0.0993, 0.5118], ["O", 0.2014, 0.4077, 0.787], ["O", 0.2745, 0.4316, 0.9611], ["O", 0.7289, 0.2315, 0.4913], ["O", 0.9535, 0.3341, 0.6514], ["O", 0.4825, 0.627, 0.8238], ["O", 0.353, 0.8426, 0.5874], ["O", 0.847, 0.006, 0.8707], ["Zr", 0.2262, 0.8903, 0.5429], ["O", 0.2307, 0.7362, 0.4985], ["O", 0.6171, 0.0992, 0.5652], ["Zr", 0.3441, 0.0348, 0.8337], ["O", 0.741, 0.6641, 0.7666], ["Zr", 0.6522, 0.8926, 0.6947], ["Zr", 0.5097, 0.5896, 0.6617], ["Zr", 0.4792, 0.9955, 0.5931], ["O", 0.9984, 0.7376, 0.7588], ["O", 0.3257, 0.1593, 0.8808], ["O", 0.8447, 0.3465, 0.8802], ["O", 0.7341, 0.4537, 0.9515]]}, "structure_after_r2scan": {"lattice_angstrom": [[10.88, 0.0, 0.0], [0.0, 10.88, 0.0], [0.0, 0.0, 30.628]], "sites_fractional": [["Si", 0.993, 0.9698, 0.4459], ["Si", 0.2725, 0.2743, 0.4431], ["Si", 0.9873, 0.4822, 0.4426], ["Si", 0.2684, 0.7704, 0.4478], ["Si", 0.476, 0.9791, 0.4422], ["Si", 0.7798, 0.2806, 0.4455], ["Si", 0.4791, 0.4819, 0.4466], ["Si", 0.7716, 0.771, 0.4451], ["Si", 0.1276, 0.3755, 0.399], ["Si", 0.375, 0.127, 0.4], ["Si", 0.1306, 0.8707, 0.3997], ["Si", 0.3749, 0.6252, 0.403], ["Si", 0.6282, 0.3787, 0.4025], ["Si", 0.8824, 0.1251, 0.4047], ["Si", 0.6224, 0.8706, 0.4007], ["Si", 0.8732, 0.6235, 0.4013], ["Si", 0.0018, 0.2473, 0.356], ["Si", 0.2506, 0.0017, 0.3552], ["Si", 0.9996, 0.7478, 0.3558], ["Si", 0.25, 0.5038, 0.3556], ["Si", 0.5041, 0.2516, 0.3563], ["Si", 0.7509, 0.0027, 0.3576], ["Si", 0.4995, 0.7469, 0.3557], ["Si", 0.7483, 0.5016, 0.3556], ["Si", 0.125, 0.125, 0.3108], ["Si", 0.375, 0.375, 0.3108], ["Si", 0.125, 0.625, 0.3108], ["Si", 0.375, 0.875, 0.3108], ["Si", 0.625, 0.125, 0.3108], ["Si", 0.875, 0.375, 0.3108], ["Si", 0.625, 0.625, 0.3108], ["Si", 0.875, 0.875, 0.3108], ["Si", 0.0, 0.0, 0.2664], ["Si", 0.25, 0.25, 0.2664], ["Si", 0.0, 0.5, 0.2664], ["Si", 0.25, 0.75, 0.2664], ["Si", 0.5, 0.0, 0.2664], ["Si", 0.75, 0.25, 0.2664], ["Si", 0.5, 0.5, 0.2664], ["Si", 0.75, 0.75, 0.2664], ["Si", 0.125, 0.375, 0.222], ["Si", 0.375, 0.125, 0.222], ["Si", 0.125, 0.875, 0.222], ["Si", 0.375, 0.625, 0.222], ["Si", 0.625, 0.375, 0.222], ["Si", 0.875, 0.125, 0.222], ["Si", 0.625, 0.875, 0.222], ["Si", 0.875, 0.625, 0.222], ["Si", 0.0, 0.25, 0.1776], ["Si", 0.25, 0.0, 0.1776], ["Si", 0.0, 0.75, 0.1776], ["Si", 0.25, 0.5, 0.1776], ["Si", 0.5, 0.25, 0.1776], ["Si", 0.75, 0.0, 0.1776], ["Si", 0.5, 0.75, 0.1776], ["Si", 0.75, 0.5, 0.1776], ["Si", 0.125, 0.125, 0.1332], ["Si", 0.375, 0.375, 0.1332], ["Si", 0.125, 0.625, 0.1332], ["Si", 0.375, 0.875, 0.1332], ["Si", 0.625, 0.125, 0.1332], ["Si", 0.875, 0.375, 0.1332], ["Si", 0.625, 0.625, 0.1332], ["Si", 0.875, 0.875, 0.1332], ["Si", 0.9981, 0.9999, 0.0867], ["Si", 0.2518, 0.2512, 0.0887], ["Si", 0.9941, 0.5028, 0.0878], ["Si", 0.249, 0.7515, 0.087], ["Si", 0.4977, 0.0008, 0.0892], ["Si", 0.7558, 0.2486, 0.0878], ["Si", 0.4968, 0.4993, 0.089], ["Si", 0.7553, 0.7468, 0.0873], ["Si", 0.1219, 0.3767, 0.0467], ["Si", 0.3757, 0.1265, 0.043], ["Si", 0.1207, 0.8745, 0.0406], ["Si", 0.3733, 0.6222, 0.043], ["Si", 0.6245, 0.3736, 0.0463], ["Si", 0.8807, 0.1286, 0.0392], ["Si", 0.6244, 0.8741, 0.0471], ["Si", 0.8742, 0.6214, 0.037], ["Si", 0.0325, 0.2406, 0.9962], ["Si", 0.2294, 0.0235, 0.9998], ["Si", 0.0252, 0.726, 0.9925], ["Si", 0.2265, 0.5118, 0.0011], ["Si", 0.5302, 0.2275, 0.0011], ["Si", 0.7282, 0.0138, 0.0025], ["Si", 0.5209, 0.7322, 0.0028], ["Si", 0.7145, 0.5132, 0.9977], ["O", 0.199, 0.8533, 0.7159], ["O", 0.9231, 0.775, 0.849], ["O", 0.2671, 0.7395, 0.9052], ["O", 0.9239, 0.5067, 0.727], ["O", 0.0246, 0.5625, 0.9005], ["O", 0.9397, 0.9571, 0.7797], ["Zr", 0.6469, 0.0596, 0.8465], ["O", 0.8229, 0.8348, 0.7137], ["O", 0.6665, 0.7619, 0.889], ["Zr", 0.8198, 0.8371, 0.9089], ["Zr", 0.8273, 0.3315, 0.8139], ["O", 0.654, 0.0209, 0.737], ["Zr", 0.3142, 0.4741, 0.8352], ["O", 0.7229, 0.7448, 0.4957], ["O", 0.6244, 0.1816, 0.8908], ["O", 0.873, 0.0894, 0.6138], ["Zr", 0.6858, 0.1697, 0.6224], ["O", 0.372, 0.8366, 0.8009], ["O", 0.4714, 0.8499, 0.7169], ["O", 0.2011, 0.3784, 0.8754], ["Zr", 0.029, 0.1791, 0.6391], ["O", 0.1408, 0.9238, 0.8587], ["O", 0.6992, 0.2157, 0.688], ["Zr", 0.326, 0.4191, 0.73], ["O", 0.211, 0.2194, 0.4875], ["O", 0.5973, 0.8346, 0.5614], ["O", 0.2086, 0.218, 0.6228], ["O", 0.4952, 0.2902, 0.9536], ["O", 0.9265, 0.2716, 0.7536], ["Zr", 0.8145, 0.6434, 0.6994], ["O", 0.1321, 0.6215, 0.984], ["O", 0.3318, 0.0723, 0.5503], ["O", 0.5203, 0.5512, 0.4916], ["O", 0.887, 0.8353, 0.5717], ["O", 0.178, 0.0785, 0.792], ["Zr", 0.8286, 0.8004, 0.7927], ["O", 0.0392, 0.8455, 0.654], ["O", 0.7389, 0.4854, 0.6697], ["O", 0.1777, 0.6146, 0.8279], ["O", 0.8964, 0.6459, 0.6397], ["O", 0.4013, 0.426, 0.6707], ["Zr", 0.3314, 0.2967, 0.9181], ["O", 0.8866, 0.8657, 0.4544], ["Zr", 0.0598, 0.5568, 0.7737], ["Zr", 0.2177, 0.2389, 0.5522], ["O", 0.1154, 0.9499, 0.5804], ["O", 0.4394, 0.9171, 0.8796], ["O", 0.9601, 0.4624, 0.8193], ["Zr", 0.9544, 0.0219, 0.5554], ["O", 0.8848, 0.3818, 0.4597], ["Zr", 0.5761, 0.6453, 0.5444], ["O", 0.6409, 0.699, 0.6762], ["Zr", 0.1297, 0.5641, 0.5428], ["O", 0.7298, 0.5846, 0.567], ["Zr", 0.5885, 0.5182, 0.7836], ["Zr", 0.8312, 0.4799, 0.6045], ["O", 0.7376, 0.3227, 0.5971], ["Zr", 0.5227, 0.7811, 0.8454], ["O", 0.042, 0.0824, 0.6976], ["Zr", 0.0216, 0.9029, 0.7177], ["O", 0.7723, 0.9396, 0.9586], ["O", 0.2347, 0.4193, 0.5523], ["Zr", 0.5947, 0.179, 0.7517], ["O", 0.6127, 0.9754, 0.6394], ["Al", 0.9793, 0.7556, 0.6101], ["O", 0.4365, 0.2171, 0.7223], ["Zr", 0.1061, 0.719, 0.8802], ["O", 0.9862, 0.4959, 0.5714], ["Zr", 0.6399, 0.3602, 0.9], ["Zr", 0.823, 0.3488, 0.7045], ["Zr", 0.3418, 0.7519, 0.7419], ["O", 0.9841, 0.7762, 0.9421], ["Zr", 0.0107, 0.3903, 0.8904], ["O", 0.3782, 0.3741, 0.459], ["O", 0.483, 0.5935, 0.5956], ["O", 0.5467, 0.0304, 0.4842], ["O", 0.7895, 0.9985, 0.5225], ["O", 0.6242, 0.6304, 0.9882], ["O", 0.0565, 0.9886, 0.4961], ["O", 0.4719, 0.7928, 0.9587], ["O", 0.4672, 0.5872, 0.7335], ["O", 0.6576, 0.8723, 0.813], ["O", 0.1397, 0.1384, 0.9837], ["O", 0.3606, 0.8908, 0.4646], ["Al", 0.3587, 0.8564, 0.9277], ["O", 0.7282, 0.1674, 0.8052], ["O", 0.0425, 0.1877, 0.5653], ["O", 0.6285, 0.1195, 0.9878], ["O", 0.2084, 0.2754, 0.7098], ["O", 0.0586, 0.5439, 0.4837], ["O", 0.1265, 0.7062, 0.591], ["O", 0.0074, 0.3065, 0.949], ["O", 0.6663, 0.4355, 0.8372], ["O", 0.3346, 0.9927, 0.6461], ["O", 0.441, 0.4009, 0.8804], ["O", 0.9989, 0.21, 0.8316], ["Zr", 0.3473, 0.1759, 0.6657], ["O", 0.2827, 0.9702, 0.9549], ["Zr", 0.2313, 0.8324, 0.6369], ["O", 0.2241, 0.58, 0.7387], ["Zr", 0.0023, 0.0255, 0.8368], ["O", 0.4273, 0.4019, 0.7868], ["O", 0.3378, 0.7039, 0.6639], ["O", 0.4867, 0.1786, 0.6267], ["O", 0.4913, 0.0906, 0.8085], ["O", 0.6896, 0.3679, 0.757], ["Zr", 0.1043, 0.2265, 0.7631], ["Al", 0.7494, 0.8475, 0.5401], ["Al", 0.6637, 0.1001, 0.5118], ["O", 0.185, 0.3863, 0.7848], ["O", 0.2708, 0.424, 0.9612], ["O", 0.7209, 0.2322, 0.4905], ["O", 0.943, 0.3295, 0.653], ["O", 0.4715, 0.6096, 0.8279], ["O", 0.3438, 0.8449, 0.5786], ["O", 0.8325, 0.9921, 0.8687], ["Zr", 0.235, 0.9172, 0.5318], ["O", 0.2178, 0.7432, 0.4988], ["O", 0.6078, 0.1011, 0.5649], ["Zr", 0.3207, 0.0197, 0.8335], ["O", 0.7274, 0.6479, 0.7692], ["Zr", 0.635, 0.8859, 0.6945], ["Zr", 0.484, 0.5898, 0.6596], ["Zr", 0.4749, 0.9886, 0.5916], ["O", 0.9865, 0.7244, 0.7584], ["O", 0.31, 0.1454, 0.8787], ["O", 0.8301, 0.3298, 0.8799], ["O", 0.7232, 0.4461, 0.9499]]}, "definitions": "The barrier for holes is the channel's valence edge less the insulator's, and that for electrons is the insulator's conduction edge less the channel's. By our own rule, the glass's valence edge passes over one filled level for every 20 anions, which in oxides usually puts it 0.2 to 0.7 eV under the highest, and with nitrogen can put it further. Its conduction edge passes over up to as many empty levels that are spread over fewer than ten atoms.", "run_times": ["r²SCAN and HSE06 on the channel's crystal in our DFT code (8 atoms): 26 s on 16 vCPUs (Intel Xeon).", "melt, quench and vibrations of the glass with PET-MAD, 6 runs (103 atoms): 2,084 to 2,220 s each on 4 vCPUs (AMD EPYC).", "r²SCAN relaxation of the glass in our DFT code, 6 runs (103 atoms): 127 to 911 s each on 16 vCPUs (AMD EPYC, Intel Xeon).", "levels of the glass in our DFT code, once with HSE06 and twice with dielectric-dependent PBE0, 6 runs (103 atoms): 203 to 425 s each on 16 vCPUs (AMD EPYC, Intel Xeon).", "melt and quench of the insulator on the channel with PET-MAD, 10 runs (216 atoms): 634 to 1,511 s each on 16 vCPUs (AMD EPYC, Intel Xeon).", "r²SCAN relaxation of the stack in our DFT code, 10 runs (216 atoms): 93 to 169 s each on 16 vCPUs (AMD EPYC, Intel Xeon)."]}